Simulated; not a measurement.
{"formula": "La2Pt4GeSi3", "space_group": "P-4m2", "property": "Bader charges", "method": {"name": "r²SCAN, with Bader's analysis of the density", "program": "our DFT code", "known_error": "In our tests on over 100 crystals, our DFT code's and VASP's mean charges of an element differed by 0.01 e in the median, and by about 0.3 e at most, in perchlorates, where our DFT code's match a calculation with all the electrons."}, "notes": ["Sites are numbered by element in the order of the structure's list, and are given only where an element's atoms differ by 0.05 e or more.", "A Bader charge is not an oxidation state: in a salt it's usually smaller, and in an alloy it also counts how the atoms share the space.", "Our own script averages the atoms' charges, and gives any maximum of the density on a bond between two like atoms of a non-metal or metalloid to those atoms.", "Electrons between the atoms, as in an electride, count as an atom's unless the density has a maximum there.", "The values leave out spin–orbit coupling."], "structure": {"cell": {"a": 4.344, "c": 9.84}, "sites": [["La", "2g", 0, 0.5, 0.2553], ["Pt", "1a", 0, 0, 0], ["Pt", "1b", 0.5, 0.5, 0], ["Pt", "2g", 0, 0.5, 0.6245], ["Ge", "1c", 0.5, 0.5, 0.5], ["Si", "1d", 0, 0, 0.5], ["Si", "2g", 0, 0.5, 0.8739]], "relaxed_in": "r²SCAN", "starting_structure": "a calculated one from the Alexandria database"}, "values": {"mean_charges_e": {"La": 1.64, "Pt": -1.41, "Ge": 0.32, "Si": 0.69}, "charges_of_unlike_sites_e": {"Pt1": -1.23, "Pt2": -1.23, "Pt3": -1.6, "Si1": 0.63, "Si2": 0.72}, "mean_basin_volumes_Å3": {"La": 20.1, "Pt": 23.0, "Ge": 14.6, "Si": 13.0}}, "ground_state": {"method": "r²SCAN", "program": "our DFT code", "energy_above_hull_meV_per_atom": 7, "magnetic_order": "none"}, "run_times": {"this_property": ["Our DFT code, r²SCAN single point with Bader charges (10 atoms, 486 k-points): 43 s on 4 vCPUs (AMD EPYC)."]}}